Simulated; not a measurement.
{"formula": "NdAl3(BO3)4", "space_group": "R32", "property": "lattice thermal conductivity", "of": {"temperature_K": 600}, "method": {"name": "the phonons' Boltzmann equation with three-phonon, four-phonon and isotope scattering, and wave-like tunnelling between branches, on forces from r²SCAN", "program": "Our DFT code, phono3py 4.13 and FourPhonon 1.3, with our own scripts for the force constants", "known_error": "In our test of r²SCAN near 300 K on 44 crystals that are bonded in three dimensions, it lay typically 13% above single crystals' measured values and 50% above polycrystals', and one in ten was off by a factor of 2."}, "notes": ["The crystal is taken as perfectly ordered, and any mixing of its elements on one kind of site, as in a solid solution, would usually lower the conductivity, and greatly if their masses differ widely.", "The conductivity is a mean over directions, for the perfect lattice as it is at 0 K, whether or not that survives to this temperature.", "The force constants were fitted to the forces in 70 randomly displaced supercells, with Born charges found by perturbation theory in our DFT code with r²SCAN.", "The strongest bonds set the cubic forces' share, which says little of a loosely held atom.", "The carriers' medians are weighted by the heat that each mode carries, and that of the free path needn't be the product of the other two. These medians follow whichever modes still carry the heat, so more scattering can raise them.", "Branches are counted from the lowest at each wavevector.", "The phonons' mesh has 375 wavevectors, and a listed mode's share of the heat is that of all its equivalent wavevectors together. The modes nearest Γ also stand for the longer waves that the mesh misses, so their shares, and those of the lowest frequencies, depend on the mesh.", "Tunnelling between branches is in the conductivity, and is left out of the shares of the heat and of the medians.", "The 4f levels of Nd, which scatter phonons and hold heat in a real crystal, are left out.", "An element's sites are numbered in the order in which the structure lists them.", "Wavevectors q are in the reciprocal axes of the conventional cell.", "Our tests of these vibrations against measurement had no crystal with a partly filled 4f shell in the core.", "The remaining notes are on the crystal's structure and ground state.", "Nd is calculated as trivalent, with its 4f electrons held in the core, so their moment and levels are left out. Its PAW file is pslibrary's, regenerated with an added f projector that was set by agreement with VASP.", "The gap in r²SCAN is usually too narrow, but the 4f levels that are left out, above all Pr's and Tb's, can really lie inside a wide gap, and make the real one narrower still."], "values": {"conductivity_W_per_m_K": 5.1, "conductivity_by_axis_W_per_m_K": {"a": 5.3, "b": 5.3, "c": 4.6}, "isotopically_pure_conductivity_W_per_m_K": 5.1, "conductivity_in_100_nm_grains_W_per_m_K": 4.5, "conductivity_by_axis_within_one_100_nm_grain_W_per_m_K": {"a": 4.7, "b": 4.7, "c": 4.1}, "frequency_below_which_heat_is_carried_in_100_nm_grains_cm-1": {"50%": 133, "90%": 350}, "percent_of_heat_by_the_lowest_three_branches_in_100_nm_grains": 42, "lattice_thermal_diffusivity_mm2_per_s": 1.4, "isochoric_heat_capacity_MJ_per_m3_K": 3.73, "heat_carriers": {"median_free_path_nm": 9.1, "median_speed_km_per_s": 3.3, "median_lifetime_ps": 2.5, "percent_of_heat_capacity_that_carries_half_the_heat": 2.3}, "frequency_below_which_heat_is_carried_cm-1": {"50%": 117, "90%": 320}, "percent_of_heat_by_frequency_cm-1": {"0 to 50": 12, "50 to 100": 32, "100 to 150": 19, "150 to 200": 16, "200 to 250": 6, "250 to 300": 4, "300 to 350": 3, "350 to 400": 2, "400 to 450": 1, "450 to 500": 1, "over 500": 5}, "percent_of_heat_by_branch": {"1": 18, "2": 18, "3": 9, "4": 15, "5": 10, "6": 8, "7 to 60": 22}, "modes_that_carry_the_most_heat": [{"branch": 2, "at": "q = (1/5, 0, 0)", "equivalent_wavevectors": 6, "frequency_cm-1": 42, "speed_km_per_s": 4.8, "lifetime_ps": 12, "percent_of_heat": 4.2}, {"branch": 1, "at": "q = (1/5, 0, 0)", "equivalent_wavevectors": 6, "frequency_cm-1": 34, "speed_km_per_s": 4.1, "lifetime_ps": 16, "percent_of_heat": 3.9}, {"branch": 4, "at": "q = (1/5, 0, 0)", "equivalent_wavevectors": 6, "frequency_cm-1": 72, "speed_km_per_s": 6.3, "lifetime_ps": 5.4, "percent_of_heat": 3.2}, {"branch": 2, "at": "q = (1/5, 0, 1/5)", "equivalent_wavevectors": 6, "frequency_cm-1": 55, "speed_km_per_s": 3.8, "lifetime_ps": 12, "percent_of_heat": 2.4}, {"branch": 3, "at": "q = (0, 0, 1/5)", "equivalent_wavevectors": 2, "frequency_cm-1": 66, "speed_km_per_s": 5.5, "lifetime_ps": 9.3, "percent_of_heat": 1.8}, {"branch": 3, "at": "q = (0, 1/5, 1/5)", "equivalent_wavevectors": 6, "frequency_cm-1": 88, "speed_km_per_s": 5.2, "lifetime_ps": 3.8, "percent_of_heat": 1.5}, {"branch": 4, "at": "q = (1/5, 0, 1/5)", "equivalent_wavevectors": 6, "frequency_cm-1": 96, "speed_km_per_s": 5.3, "lifetime_ps": 3.5, "percent_of_heat": 1.4}, {"branch": 6, "at": "q = (1/5, 1/5, 1/5)", "equivalent_wavevectors": 12, "frequency_cm-1": 186, "speed_km_per_s": 6.8, "lifetime_ps": 1.5, "percent_of_heat": 1.4}], "heat_capacity_weighted_anharmonic_linewidth_percent_of_frequency": 2.4, "cubic_forces_at_classical_thermal_displacements_percent_of_harmonic": 16, "four_phonon_percent_of_heat_carrying_phonons_scattering": 14, "tunnelling_percent_of_conductivity": 20}, "structure": {"cell": {"a": 9.34, "c": 7.308}, "sites": [["Nd", "3a", 0, 0, 0], ["Al", "9d", 0.4437, 0, 0], ["B", "3b", 0, 0, 0.5], ["B", "9e", 0.5588, 0, 0.5], ["O", "9e", 0.1487, 0, 0.5], ["O", "9e", 0.4101, 0, 0.5], ["O", "18f", 0.0339, 0.8133, 0.1927]], "relaxed_in": "r²SCAN", "starting_structure": "a calculated one from the Materials Project"}, "ground_state": {"method": "r²SCAN", "program": "our DFT code", "energy_above_hull_meV_per_atom": 0, "magnetic_order_without_4f_moments": "none"}, "notes_on_the_results": {"notes": ["The conductivity would be 13% higher without four-phonon scattering, and unchanged in the relaxation-time approximation.", "Our own correction for the longest sound waves, which phono3py's mesh samples poorly, gives 8% of the conductivity.", "The grains' walls are taken to scatter every phonon. The conductivity in grains includes 1.0 W/(m K) of tunnelling, which was calculated again with the walls' scattering added to the modes' widths. The values by axis within one grain include tunnelling.", "Tunnelling isn't calculated again for the mean values without four-phonon scattering and with one isotope of each element, but is held at 1.0 W/(m K).", "By the fitted force constants, the lowest optical mode at Γ is 51 cm⁻¹, with 46% of its kinetic energy on Nd and 43% on O (20% on O3 and 17% on O2); and the lowest mode of the waves that double the cell, at q = (1/2, 0, 1/2), is 62 cm⁻¹, with 75% of its kinetic energy on Nd and 18% on O (14% on O3). A mode can be low because its atoms are heavy, so these shares needn't show which atom is held most loosely.", "A separate calculation of its harmonic spectrum, by frozen waves, found no imaginary mode at its own wavevectors."]}, "run_times": {"this_property": ["Drawing of randomly displaced supercells: 2 s on 4 vCPUs (AMD EPYC).", "Our DFT code, r²SCAN single point, 50 runs: from 6 s (100 atoms, 4 k-points) to 15 s (100 atoms, 9 k-points) on 16 vCPUs (AMD EPYC), summing to 7.8 min.", "Our DFT code, r²SCAN single point, 24 runs: from 13 s (60 atoms, 4 k-points) to 20 s (80 atoms, 4 k-points) on 4 vCPUs (AMD EPYC), summing to 7.0 min.", "Our DFT code, r²SCAN DFPT permittivity and Born charges with their ground state (20 atoms, 4×4×4 k-mesh): 55 s on 16 vCPUs (AMD EPYC).", "phono3py and FourPhonon, phonon Boltzmann transport with three-phonon scattering and randomly sampled four-phonon processes, after a fit of force constants to given forces (20 atoms, 375 three-phonon q-points): 4.3 min on 16 vCPUs (AMD EPYC).", "Together these used 4.0 vCPU-hours."]}}